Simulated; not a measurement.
{"material": "amorphous SiO₂/largely crystalline HfO₂ with an oxide layer of 75% Ca and 25% Mg", "family": "dipole layers between amorphous silica and largely crystalline hafnia", "design": {"dopant": "Ca", "codopant": "Mg", "share": 25}, "added_cations_1e14_per_cm2": {"Ca": 5.44, "Mg": 1.81}, "method": "Learned potentials made this structure. NEP89 quenched the two films, and PET-MAD relaxed them, and then, with every mass set to 25 u, melted the middle of the stack at 5000 K, held it at 3200 K for 4.5 ps, cooled it to 1400 K in 9 ps and then to 100 K, and relaxed it. r²SCAN at 500 eV (PAW, Γ point, dipole correction) then relaxed it for up to 12 steps, towards 0.12 eV/Å. Atoms tagged 0 stayed where the potentials put them, and those tagged 2 moved as one body. The undoped stacks' and crystalline oxides' values were calculated beforehand in the DFT code, with the same PAW files. A threshold shift is the vacuum step of a blank, which is the same stack with a layer of HfO₂, less this stack's.", "check_against_measurements": "This method missed its check: for six elements, differences between mean shifts were 0.32 V off, where 0.25 was allowed and predicting no change gives 0.44. That supports a large change's direction, and not its size. The other quantities are unchecked. No measured shift was compared for Ca.", "limits": "There is no silicon channel, gate metal or fixed charge, and the layer was put at the interface by hand. The potentials have no explicit long-range electrostatics. PET-MAD's energies favour large dipoles more than r²SCAN's do, so it probably exaggerates differences between layers. The slab's free faces can set its gap. The melt's height is fixed by an assumed volume for each oxide, which the added thickness mostly repeats.", "note": "This is one small glass. Its step scatters from glass to glass by 0.6 to 1.2 V, depending on the layer, so only the mean of many is a prediction. A state's shares are as the DFT code divides it among the atoms, and another division would give other shares.", "zero_of_the_shifts": "The blank only adds HfO₂ to HfO₂, which should shift nothing, yet its vacuum step lies 0.26 ± 0.05 V from that of the stack with no layer, for an unknown cause. So the zero of these shifts is unsure by about that much, and those from the blank were mostly more negative than the measured ones.", "threshold_shift_of_all_cells_V": {"mean": -0.756, "standard_error": 0.079, "cells": 127, "mean_from_the_stack_with_no_layer": -0.495}, "r2SCAN": {"vacuum_step_hafnia_less_silica_eV": -0.533, "slab_gap_eV": 4.318, "highest_filled_state_shares": {"O": 0.95, "Si": 0.0, "Hf": 0.04, "Ca": 0.0, "Mg": 0.0}, "lowest_empty_state_shares": {"O": 0.61, "Si": 0.08, "Hf": 0.11, "Ca": 0.12, "Mg": 0.07}, "threshold_shift_V": -1.144, "largest_force_left_eV_per_angstrom": 0.078, "dopants": {"Ca": {"effective_coordination_number": 4.5, "oxygen_bond_angstrom": 2.289, "share_of_its_oxygens_on_Si": 0.31, "share_of_its_oxygens_on_Hf": 0.81}, "Mg": {"effective_coordination_number": 4.09, "oxygen_bond_angstrom": 2.018, "share_of_its_oxygens_on_Si": 0.56, "share_of_its_oxygens_on_Hf": 0.56}}, "Si_O_Si_bridges": 43, "oxygens_on_one_Si": 10, "O_O_bonds": 0}, "structure_from_the_learned_potentials": {"cell_angstrom": [10.5, 10.5, 29.0], "elements": "O O O O Si O O Si Si Si O O Si O O O O Si Si O O O O O Si Si O Si O O O O O Si Si Si O Si Si Si Si O O O O O O Si O O O O O O O O O O Si Si Si O O Si O O Si O O O Si O O O Hf O O Hf O O O Hf O O Hf O Hf Hf O O O O Hf Hf Hf O O O Hf Hf O O O O O O O Hf Hf Hf Hf O O Hf Hf O O O O Hf O O Hf Hf O Hf O Hf O O O Hf O O O O O O Hf O O O O O O Ca Ca O O O O Ca O Ca Ca Mg Ca Mg O O", "tags": "0100101111100111011011101001101010000000011100100110101000010000011011102121121212222122211211122112222222111111122211111211211212121212222212111111111111111111", "positions_angstrom": [[6.782, 2.084, 7.673], [0.229, 7.208, 10.278], [2.41, 1.189, 8.471], [6.141, 0.869, 5.434], [0.79, 5.418, 12.316], [6.708, 7.78, 6.702], [4.056, 7.923, 12.026], [10.497, 0.53, 11.606], [10.034, 5.738, 9.842], [3.875, 6.335, 11.853], [5.211, 2.468, 12.174], [4.824, 8.987, 5.555], [7.979, 6.825, 7.12], [6.503, 8.737, 13.616], [4.444, 5.87, 10.394], [0.024, 6.845, 12.762], [10.348, 5.186, 8.355], [2.473, 0.424, 9.889], [7.856, 7.402, 9.951], [9.706, 1.882, 8.076], [0.778, 6.693, 17.825], [7.379, 7.36, 17.808], [8.449, 5.869, 10.242], [5.014, 4.557, 7.871], [6.936, 9.923, 14.64], [10.426, 5.354, 6.74], [1.465, 5.712, 6.288], [0.254, 2.615, 13.827], [2.186, 9.378, 9.497], [2.702, 5.34, 8.566], [0.181, 4.748, 10.969], [10.083, 3.88, 6.184], [0.471, 4.289, 13.499], [9.359, 0.531, 8.91], [7.016, 2.098, 6.061], [4.957, 0.007, 6.162], [5.346, 5.989, 5.612], [6.513, 0.741, 8.53], [1.21, 9.049, 8.194], [5.143, 7.518, 6.222], [9.977, 2.309, 6.53], [6.366, 7.85, 10.009], [1.373, 0.983, 10.924], [9.846, 2.692, 15.147], [9.336, 6.486, 6.245], [7.905, 10.429, 8.549], [3.858, 0.739, 10.668], [2.366, 6.455, 7.439], [0.948, 1.643, 6.195], [6.39, 0.716, 13.7], [6.13, 1.275, 10.02], [7.331, 5.355, 7.309], [8.612, 8.287, 11.162], [8.602, 1.874, 5.721], [4.189, 3.342, 9.885], [1.222, 7.476, 7.984], [6.362, 3.542, 5.66], [3.753, 7.246, 7.085], [2.174, 0.802, 6.875], [5.775, 2.194, 13.682], [5.979, 4.816, 6.59], [10.334, 9.829, 8.469], [5.356, 10.391, 7.759], [4.13, 4.898, 9.187], [1.809, 9.721, 6.846], [5.878, 9.901, 15.924], [4.826, 2.084, 10.66], [3.577, 0.885, 6.054], [9.34, 0.714, 10.506], [6.879, 3.277, 14.146], [10.141, 7.975, 11.604], [8.545, 7.534, 8.44], [7.605, 5.579, 21.74], [2.618, 0.33, 16.013], [2.353, 6.698, 22.036], [2.43, 6.843, 19.91], [2.285, 4.311, 16.292], [9.355, 1.446, 22.038], [9.372, 7.045, 19.942], [7.603, 8.105, 21.548], [4.755, 5.726, 13.061], [4.103, 4.114, 23.136], [4.095, 2.857, 21.553], [5.854, 8.07, 23.499], [2.353, 1.449, 22.038], [9.248, 9.403, 18.951], [5.855, 6.696, 22.031], [4.103, 9.363, 23.134], [2.356, 5.264, 23.566], [0.854, 9.422, 17.398], [2.214, 9.354, 19.627], [0.6, 8.104, 21.55], [5.915, 5.963, 17.876], [2.867, 2.289, 15.838], [2.254, 0.242, 18.109], [5.857, 5.262, 23.56], [0.602, 2.855, 21.555], [6.0, 9.547, 19.472], [4.407, 8.558, 16.288], [5.854, 1.447, 22.036], [9.354, 2.819, 23.508], [2.351, 8.071, 23.506], [5.854, 0.011, 23.563], [2.355, 0.013, 23.564], [4.103, 0.332, 21.744], [7.603, 2.854, 21.552], [9.139, 5.034, 15.994], [7.951, 3.495, 15.861], [7.622, 8.372, 19.487], [0.527, 2.712, 19.41], [4.181, 8.426, 19.536], [3.8, 1.966, 17.695], [7.754, 2.133, 17.447], [0.603, 9.36, 23.135], [7.604, 9.359, 23.133], [9.354, 0.009, 23.565], [2.064, 4.084, 19.353], [8.408, 10.143, 15.233], [5.733, 6.978, 19.883], [0.503, 8.245, 19.216], [7.159, 4.794, 18.98], [7.604, 0.33, 21.746], [3.949, 2.997, 19.427], [7.792, 3.005, 19.367], [9.353, 8.068, 23.502], [2.479, 5.689, 18.255], [4.043, 9.747, 17.935], [7.605, 4.113, 23.133], [5.835, 2.118, 19.722], [9.353, 5.262, 23.562], [4.53, 2.465, 14.746], [0.604, 4.111, 23.139], [2.4, 1.569, 19.886], [5.853, 2.822, 23.504], [5.369, 6.889, 15.789], [0.604, 0.328, 21.745], [0.606, 5.577, 21.746], [2.352, 2.821, 23.51], [9.356, 6.696, 22.033], [4.095, 8.107, 21.55], [9.336, 1.636, 19.941], [4.103, 5.581, 21.745], [3.229, 8.304, 14.799], [4.352, 4.697, 18.464], [1.728, 2.141, 14.193], [9.119, 5.88, 18.034], [4.858, 4.802, 14.977], [2.346, 5.736, 12.103], [6.402, 4.532, 16.514], [0.185, 9.458, 12.13], [0.866, 1.739, 17.673], [1.324, 9.32, 15.054], [3.984, 7.194, 17.862], [5.818, 0.695, 17.854], [5.726, 9.313, 11.474], [4.995, 7.535, 13.802], [9.435, 0.368, 17.172], [0.434, 4.569, 15.618], [10.12, 1.593, 12.753], [9.62, 3.914, 18.825]]}, "structure_after_r2SCAN": {"cell_angstrom": [10.5, 10.5, 29.0], "elements": "O O O O Si O O Si Si Si O O Si O O O O Si Si O O O O O Si Si O Si O O O O O Si Si Si O Si Si Si Si O O O O O O Si O O O O O O O O O O Si Si Si O O Si O O Si O O O Si O O O Hf O O Hf O O O Hf O O Hf O Hf Hf O O O O Hf Hf Hf O O O Hf Hf O O O O O O O Hf Hf Hf Hf O O Hf Hf O O O O Hf O O Hf Hf O Hf O Hf O O O Hf O O O O O O Hf O O O O O O Ca Ca O O O O Ca O Ca Ca Mg Ca Mg O O", "tags": "0100101111100111011011101001101010000000011100100110101000010000011011102121121212222122211211122112222222111111122211111211211212121212222212111111111111111111", "positions_angstrom": [[6.782, 2.084, 7.673], [0.228, 7.216, 10.264], [2.41, 1.189, 8.471], [6.141, 0.869, 5.434], [0.825, 5.424, 12.306], [6.708, 7.78, 6.702], [4.098, 7.94, 12.025], [10.496, 0.539, 11.602], [10.043, 5.74, 9.845], [3.908, 6.354, 11.841], [5.232, 2.469, 12.169], [4.824, 8.987, 5.555], [7.979, 6.825, 7.12], [6.548, 8.727, 13.628], [4.459, 5.886, 10.374], [0.048, 6.846, 12.746], [10.348, 5.186, 8.355], [2.475, 0.424, 9.89], [7.863, 7.398, 9.955], [9.706, 1.882, 8.076], [0.793, 6.72, 17.834], [7.374, 7.395, 17.799], [8.458, 5.866, 10.236], [5.014, 4.557, 7.871], [6.979, 9.929, 14.634], [10.426, 5.354, 6.74], [1.465, 5.712, 6.288], [0.286, 2.623, 13.82], [2.192, 9.378, 9.491], [2.702, 5.34, 8.566], [0.214, 4.756, 10.957], [10.083, 3.88, 6.184], [0.508, 4.296, 13.482], [9.359, 0.531, 8.91], [7.016, 2.098, 6.061], [4.957, 0.007, 6.162], [5.346, 5.989, 5.612], [6.513, 0.741, 8.53], [1.21, 9.049, 8.194], [5.143, 7.518, 6.222], [9.977, 2.309, 6.53], [6.376, 7.856, 10.009], [1.368, 0.989, 10.908], [9.881, 2.704, 15.142], [9.336, 6.486, 6.245], [7.905, 10.429, 8.549], [3.855, 0.752, 10.669], [2.366, 6.455, 7.439], [0.948, 1.643, 6.195], [6.404, 0.701, 13.673], [6.123, 1.282, 10.009], [7.331, 5.355, 7.309], [8.621, 8.278, 11.166], [8.602, 1.874, 5.721], [4.186, 3.35, 9.89], [1.222, 7.476, 7.984], [6.362, 3.542, 5.66], [3.753, 7.246, 7.085], [2.174, 0.802, 6.875], [5.805, 2.189, 13.673], [5.979, 4.816, 6.59], [10.334, 9.829, 8.469], [5.356, 10.391, 7.759], [4.13, 4.898, 9.187], [1.809, 9.721, 6.846], [5.927, 9.913, 15.923], [4.827, 2.091, 10.663], [3.577, 0.885, 6.054], [9.334, 0.719, 10.504], [6.915, 3.264, 14.139], [10.153, 7.978, 11.6], [8.545, 7.534, 8.44], [7.606, 5.626, 21.745], [2.61, 0.362, 16.02], [2.354, 6.745, 22.041], [2.441, 6.877, 19.912], [2.298, 4.307, 16.292], [9.356, 1.494, 22.043], [9.375, 7.083, 19.938], [7.604, 8.152, 21.553], [4.787, 5.735, 13.041], [4.104, 4.162, 23.141], [4.096, 2.905, 21.558], [5.854, 8.118, 23.504], [2.354, 1.497, 22.043], [9.248, 9.436, 18.957], [5.856, 6.744, 22.036], [4.103, 9.411, 23.139], [2.357, 5.311, 23.571], [0.858, 9.45, 17.412], [2.222, 9.388, 19.634], [0.601, 8.152, 21.555], [5.93, 5.976, 17.88], [2.895, 2.302, 15.83], [2.263, 0.275, 18.122], [5.857, 5.31, 23.565], [0.602, 2.903, 21.56], [6.007, 9.58, 19.478], [4.449, 8.57, 16.294], [5.855, 1.494, 22.041], [9.355, 2.867, 23.513], [2.352, 8.119, 23.511], [5.854, 0.058, 23.568], [2.355, 0.06, 23.569], [4.104, 0.38, 21.749], [7.604, 2.902, 21.557], [9.148, 5.044, 15.994], [7.966, 3.507, 15.864], [7.628, 8.396, 19.49], [0.532, 2.752, 19.412], [4.192, 8.459, 19.538], [3.806, 1.992, 17.697], [7.764, 2.156, 17.447], [0.604, 9.407, 23.14], [7.605, 9.407, 23.138], [9.355, 0.057, 23.57], [2.072, 4.12, 19.358], [8.46, 10.16, 15.191], [5.737, 7.007, 19.883], [0.509, 8.275, 19.222], [7.186, 4.831, 18.978], [7.605, 0.377, 21.751], [3.95, 3.027, 19.431], [7.803, 3.034, 19.374], [9.354, 8.116, 23.507], [2.496, 5.723, 18.272], [4.051, 9.774, 17.923], [7.606, 4.16, 23.138], [5.844, 2.156, 19.717], [9.353, 5.31, 23.567], [4.563, 2.455, 14.734], [0.605, 4.159, 23.144], [2.407, 1.605, 19.886], [5.853, 2.87, 23.509], [5.372, 6.884, 15.777], [0.605, 0.376, 21.75], [0.606, 5.624, 21.751], [2.353, 2.869, 23.515], [9.356, 6.743, 22.038], [4.096, 8.154, 21.555], [9.342, 1.683, 19.944], [4.103, 5.628, 21.75], [3.261, 8.34, 14.817], [4.361, 4.721, 18.469], [1.76, 2.146, 14.174], [9.126, 5.918, 18.022], [4.892, 4.801, 14.965], [2.374, 5.763, 12.083], [6.414, 4.532, 16.514], [0.187, 9.466, 12.107], [0.866, 1.764, 17.684], [1.34, 9.339, 15.099], [4.001, 7.22, 17.863], [5.825, 0.728, 17.86], [5.782, 9.324, 11.507], [5.021, 7.54, 13.809], [9.442, 0.394, 17.179], [0.441, 4.546, 15.644], [10.137, 1.601, 12.752], [9.632, 3.941, 18.795]]}, "run_times": ["melt and quench of 2 cells with the learned potential PET-MAD, 64 runs (160 atoms): 1,933 to 5,438 s each on 4 vCPUs (AMD EPYC, Intel Xeon).", "r²SCAN relaxation, 127 runs (160 atoms): 93 to 488 s each on 16 vCPUs (AMD EPYC, Intel Xeon).", "HSE06 single point, 4 runs (160 atoms): 426 to 916 s each on 16 vCPUs (AMD EPYC, Intel Xeon)."]}